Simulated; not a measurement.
{"formula": "Fe3ZnC", "space_group": "R-3m", "property": "altermagnetism and spin splitting", "method": {"name": "r²SCAN", "program": "dft", "known_error": "Its classing of a given order agreed with a second analysis for all 137 antiferromagnets in our tests, so it is as sure as the calculated order and structure."}, "notes": ["The remaining notes are on the crystal's structure and ground state.", "r²SCAN puts the magnetic metals Cr, Fe and Co too low in energy beside many of their compounds, so one that has been made can seem unstable, most of all where that element is among its competing phases.", "r²SCAN can give a metal moments that are too large, or that the real one lacks, and can choose the wrong order."], "values": {"is_altermagnet": false, "largest_spin_moment_within_a_sphere_μB": 2.42}, "structure": {"cell": {"a": 5.298, "c": 6.99}, "sites": [["Fe", "9d", 0.5, 0, 0.5], ["Zn", "3b", 0, 0, 0.5], ["C", "3a", 0, 0, 0]], "relaxed_in": "r²SCAN", "starting_structure": "a calculated one from the Materials Project"}, "ground_state": {"method": "r²SCAN", "program": "dft", "energy_above_hull_meV_per_atom": 97, "magnetic_order": "antiferromagnetic"}, "notes_on_the_results": {"notes": ["In the calculated order, spins are parallel out to 2.65 Å, and opposed in all of the Fe–Fe pairs at 2.79 Å and in all at 3.85 Å. The real crystal's pattern can be another.", "It isn't an altermagnet, since a translation takes one spin's atoms to the other's, which makes the two spins' bands the same at every k-point. None of the orders that were searched is one.", "The remaining notes are on the crystal's structure and ground state.", "The crystal's relaxation began in space group Pm-3m with 5 atoms in the primitive cell, and didn't keep that symmetry."]}}